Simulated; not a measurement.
{"formula": "PtRhO4", "space_group": "P2/m", "property": "magnetic moments under pressure", "method": {"name": "r²SCAN, from cells of slightly less and more volume with the shape and atoms relaxed, at 0 K", "program": "dft", "known_error": "In our tests of r²SCAN on three strongly magnetic metals, the net moment's fall with pressure was within 12% of the measured one in two of them, but three times too small in YFe₂, and in 29 crystals whose d ln m/d ln V was 1 or more, another meta-GGA found no magnetic order in half, and typically differed by a factor of two in the rest."}, "notes": ["The values leave out spin–orbit coupling.", "The remaining notes are on the crystal's structure and ground state.", "Without a U, r²SCAN can turn an insulating oxide or halide with moments into a metal.", "The magnetic orders were compared without spin–orbit coupling, which is strong on Rh, and can change which is lowest.", "r²SCAN can give a metal moments that are too large, or that the real one lacks, and can choose the wrong order."], "caution": "The crystal's structure or ground state is in some doubt; see the notes after the results.", "values": {"log_moment_slope_with_log_volume": 0.09, "hydrostatic_bulk_modulus_GPa": 223}, "structure": {"cell": {"a": 4.426, "b": 3.119, "c": 4.594, "beta": 90.11}, "sites": [["Pt", "1a", 0, 0, 0], ["Rh", "1h", 0.5, 0.5, 0.5], ["O", "2m", 0.2817, 0, 0.3341], ["O", "2n", 0.2238, 0.5, 0.836]], "relaxed_in": "r²SCAN", "starting_structure": "a calculated one from the Open Quantum Materials Database"}, "ground_state": {"method": "r²SCAN", "program": "dft", "energy_above_hull_meV_per_atom": 11, "magnetic_order": "ferromagnetic", "kind_of_order_is_decided_in_this_method": false}, "notes_on_the_results": {"notes": ["With 2% less and more volume (steps of 0.02 in ln V), and the shape and atoms relaxed, in the same magnetic order, the pressure changes by +4.60 and −4.32 GPa, which is a bulk modulus of 223 GPa. Each 1% of volume changes a by 0.64%, b by 0.22% and c by 0.14%, and the angles too.", "The integral of the spin density's size, which is 0.17 μB per atom, changes by −0.19% when squeezed and by +0.16% when stretched, so d ln m/d ln V is 0.09. The net moment doesn't change.", "The remaining notes are on the crystal's structure and ground state.", "The magnetic order is undecided, since the lowest states are too close to rank with confidence."]}, "run_times": {"this_property": ["r²SCAN relaxation in a fixed cell, 7 runs (6 atoms, 1,344 k-points, spin-polarised): from 12 s (4 steps) to 40 s (3 steps) on 16 vCPUs, summing to 2.6 min."]}}